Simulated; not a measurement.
{"formula": "CaTi2O5", "space_group": "Pmmn", "property": "Seebeck coefficient against doping and temperature", "of": {"carriers": "holes"}, "method": {"name": "Boltzmann equation at a constant relaxation time, on HSE06's bands with spin–orbit coupling, as our own script fitted them to its levels and r²SCAN's", "program": "The DFT code and BoltzTraP2 26.3.1", "known_error": "In our only tests with gaps over 1 eV in r²SCAN, on three oxides and TiCoSb, whose gaps reach 2.2 eV, it fell short of all 14 measured coefficients, typically by a third. Our checks add no k-points between the lines that a note describes, so a value can occasionally be off by several times what they show, above all where many bands cross near an edge, as in a supercell."}, "notes": ["Each mass is that of one parabolic band with as many holes and the same conductivity or Seebeck coefficient.", "The values without an axis are for grains of all orientations side by side.", "While one sign of carrier conducts, the coefficient depends on how the relaxation time changes with energy, and not on its length. The second set of values has scattering in proportion to the density of states, which in doped crystals missed measurements by more, nearly always falling short, and sometimes had the wrong sign.", "Doping only moves the Fermi level in the static crystal's bands, which is crude at 10²¹ per cm³. Phonon drag and polarons are left out, and whether the crystal can be so doped or so heated isn't calculated.", "The remaining notes are on the crystal's structure and ground state.", "In a wide-gap oxide of Ti, V, Nb, Ta, Mo or W, the gap in r²SCAN is typically 0 to 15% below the measured edge of absorption, by our tests."], "caution": "Some of these results are doubtful; see the notes after them.", "structure": {"origin_choice": 2, "cell": {"a": 3.607, "b": 11.599, "c": 4.902}, "sites": [["Ca", "2a", 0.25, 0.25, 0.1376], ["Ti", "4e", 0.25, 0.5982, 0.394], ["O", "2b", 0.25, 0.75, 0.54], ["O", "4e", 0.25, 0.0757, 0.4676], ["O", "4e", 0.25, 0.6271, 0.0525]], "relaxed_in": "r²SCAN", "starting_structure": "a calculated one from the Materials Project"}, "values": {"net_doping_per_cm3": [1e+18, 1e+19, 1e+20, 1e+21], "seebeck_coefficient_microvolt_per_K": {"300 K": [711, 513, 320, 158], "600 K": [820, 622, 424, 233], "900 K": [862, 664, 466, 270]}, "seebeck_coefficient_with_scattering_by_density_of_states_microvolt_per_K": {"300 K": [611, 414, 222, 69], "600 K": [740, 541, 345, 165], "900 K": [811, 612, 415, 225]}, "seebeck_coefficient_by_axis_microvolt_per_K": {"a": {"300 K": [694, 496, 300, 118], "600 K": [789, 591, 393, 203], "900 K": [851, 652, 455, 262]}, "b": {"300 K": [711, 513, 321, 163], "600 K": [822, 623, 426, 234], "900 K": [null, null, null, null]}, "c": {"300 K": [774, 576, 386, 218], "600 K": [866, 668, 470, 273], "900 K": [910, 711, 513, 316]}}, "conductivity_over_relaxation_time_1e18_per_ohm_m_s": {"300 K": [0.0096, 0.096, 0.94, 7.9], "600 K": [0.0065, 0.065, 0.65, 6.0], "900 K": [0.0051, 0.051, 0.51, 4.9]}, "conductivity_over_relaxation_time_by_axis_1e18_per_ohm_m_s": {"a": {"300 K": [0.0063, 0.063, 0.61, 4.8], "600 K": [0.0034, 0.034, 0.33, 2.9], "900 K": [0.0024, 0.024, 0.24, 2.2]}, "b": {"300 K": [0.021, 0.21, 2.0, 17], "600 K": [0.014, 0.14, 1.4, 13], "900 K": [null, null, null, null]}, "c": {"300 K": [0.0017, 0.017, 0.17, 1.8], "600 K": [0.0018, 0.018, 0.18, 1.8], "900 K": [0.0017, 0.017, 0.17, 1.7]}}, "fermi_level_below_the_valence_band_top_eV": {"300 K": [-0.14, -0.08, -0.02, 0.05], "600 K": [-0.36, -0.25, -0.13, 0.0], "900 K": [-0.61, -0.43, -0.25, -0.06]}, "conductivity_mass_in_electron_masses": {"300 K": [2.9, 2.9, 3.0, 3.6], "600 K": [4.3, 4.3, 4.3, 4.7], "900 K": [5.5, 5.5, 5.5, 5.8]}, "seebeck_mass_in_electron_masses": {"300 K": [5.4, 5.4, 5.5, 6.6], "600 K": [6.3, 6.3, 6.3, 6.4], "900 K": [5.8, 5.8, 5.8, 5.7]}, "highest_power_factor_over_relaxation_time_1e10_W_per_m_K2_s": {"300 K": 20, "600 K": 33, "900 K": 35}, "doping_at_that_power_factor_per_cm3": {"300 K": 1e+21, "600 K": 1e+21, "900 K": 1e+21}, "seebeck_coefficient_at_that_power_factor_microvolt_per_K": {"300 K": 158, "600 K": 233, "900 K": 270}, "gap_of_these_bands_eV": 4.82}, "ground_state": {"method": "r²SCAN", "program": "dft", "energy_above_hull_meV_per_atom": 24, "magnetic_order": "none"}, "notes_on_the_results": {"notes": ["The bands are r²SCAN's, corrected by a fit to HSE06's own levels at 42 k-points. Near the edges the fit misses a point that is left out of it by about 3 meV, on average.", "The bands have a gap of 4.82 eV, against a gap of 3.53 eV in r²SCAN with spin–orbit coupling.", "Within 0.3 eV of their top, the valence bands have maxima at Γ (one valley), at a point near k = (0.15, 0.5, 0.5) (2 valleys, 0.08 eV lower), at the zone-boundary point k = (0.5, 0.5, 0.5) (one valley, 0.13 eV lower), at a point near k = (0.4, 0.5, 0) (2 valleys, 0.15 eV lower) and further off at other points. Here k is in the reciprocal axes of the conventional cell. Valleys with a barrier of under 15 meV between them count as one. Where two bands cross, the interpolation can make the crossing look like a valley.", "The sums count the calculated bands' states within 1.2 eV of the band edges, with BoltzTraP2's limit on the Fermi function's argument (fd._FD_XMAX) set to 60. For the second set, our script finds the mean squared velocity at each energy in bins of 0.005 meV, on up to eight randomly shifted k-meshes.", "BoltzTraP2 interpolated the bands from 531 k-points that symmetry leaves distinct, and misses further points near the edges by about 1 meV. The crystal's lattice planes lie up to 11.6 Å apart, so each k-point near a band edge was put on a line of 12 across the zone, at right angles to those planes. As a check, the sums were repeated with lines of half as many, and with a Fourier series that is smoother from one line to the next, each time with other random shifts. That changes the given tables of Seebeck coefficients and conductivities by 5% or less, with a coefficient's size taken as at least 86 μV/K and at most 500. Any that it changes by over 5%, or doesn't give, is null, as is an axis's coefficient wherever its conductivity is. So is any mass or power factor that rests on one, or itself changes by over 10%, or whose best doping isn't settled.", "The highest power factor is sought among the dopings of 10¹⁷ to 10²¹ per cm³ that give the coefficient the carriers' own sign, and leave the Fermi level within 0.5 eV of the gap. At 300, 600 and 900 K it is still rising at one of those limits.", "The remaining notes are on the crystal's structure and ground state.", "The crystal lies 24 meV per atom above another structure of this formula, one built by analogy with a form of CaGe₂O₅, in space group Pbam."]}, "run_times": {"this_property": ["r²SCAN+SOC single point with band energies, 5 runs (16 atoms, 48 k-points): from 13 s (bands at 12 k-points) to 52 s (bands at 65 k-points) on 16 vCPUs (Intel Xeon), summing to 3.1 min.", "Gaussian-process model of a hybrid's correction to the bands, 3 runs: 2 to 3 s each on 4 vCPUs (AMD EPYC), summing to 8 s.", "HSE06+SOC single point with band energies, 3 runs (16 atoms, 30 k-points, light settings): from 94 s to 2.8 min (both of those: bands at 9 k-points) on 16 vCPUs (Intel Xeon), summing to 7.0 min.", "r²SCAN+SOC single point with band energies, 4 runs (16 atoms, 48 k-points): from 31 s to 84 s (both of those: bands at 90 k-points) on 16 vCPUs (Intel Xeon), summing to 3.1 min.", "BoltzTraP2, band interpolation and Boltzmann transport, 3 runs (16 atoms, 15 bands): from 23 s to 30 s (both of those: 531 irreducible k-points) on 4 vCPUs (AMD EPYC), summing to 81 s.", "BoltzTraP2, band interpolation and search for valleys (16 atoms, 15 bands, 175 irreducible k-points): 5 s on 4 vCPUs (AMD EPYC).", "Together these used 3.6 vCPU-hours."]}}